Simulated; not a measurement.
{"formula": "V14WFe", "space_group": "Cmmm", "property": "orbital make-up of the electronic states", "method": {"name": "r²SCAN, with Löwdin's projections of the states", "program": "our DFT code", "known_error": "In our tests on 61 crystals, our DFT code and VASP agreed within 0.05 eV on a centre and 1 point on a share nine times in ten, but another choice of orbitals often changes a share by 10 to 60% of itself, and typically moves a centre by 0.1 eV, or by 0.3 for an early metal's d and 0.7 for a metal's p."}, "notes": ["Our DFT code projects the states on free atoms' orbitals, made orthogonal by Löwdin's method, and our own script averages over energy, so counts and shares are approximate.", "A shell's centre is the mean energy of the middle 80% of its filled states, over all its element's atoms, and its marks are the means around their 10% and 90% points. Its count includes its share of the bonds, so a formally empty shell has one too.", "Energies are from the Fermi level, and states are counted down to −12 eV, or −17 for V 3d and W 5d. A shell may have gaps between its marks, so its centre is a mean and needn't be a level. Weight in a distant band can pull a mark far out, and the centre too.", "Densities of states are of both spins, and are converged to about 5%, except beside narrow peaks and in dips. Those at the Fermi level are averaged over about 0.1 eV, so beside a steep edge they take in its tail.", "The rest of the states lies in shells that aren't named, such as most elements' outer s, or in no orbital, as between the atoms. Most metals' empty p shells aren't projected on, so their neighbours' counts and shares take in part of that weight.", "These states are calculated without spin–orbit coupling, which would split W 5d.", "The remaining notes are on the crystal's structure and ground state.", "r²SCAN puts the magnetic metals Cr, Fe and Co too low in energy beside many of their compounds, so one that has been made can seem unstable, most of all where that element is among its competing phases.", "r²SCAN can give a metal moments that are too large, or that the real one lacks, and can choose the wrong order."], "structure": {"cell": {"a": 5.965, "b": 8.486, "c": 8.391}, "sites": [["V", "2a", 0, 0, 0], ["V", "2b", 0.5, 0, 0], ["V", "4e", 0.25, 0.25, 0], ["V", "4f", 0.25, 0.25, 0.5], ["V", "8n", 0, 0.2504, 0.245], ["V", "8o", 0.2469, 0, 0.2503], ["W", "2c", 0.5, 0, 0.5], ["Fe", "2d", 0, 0, 0.5]], "relaxed_in": "r²SCAN", "starting_structure": "a calculated one from the Alexandria database"}, "values": {"filled_shells": {"V 3d": {"electrons_per_atom": 4.0, "centre_eV": -1.42, "lower_mark_eV": -3.1, "upper_mark_eV": -0.3}, "W 5d": {"electrons_per_atom": 5.2, "centre_eV": -2.29, "lower_mark_eV": -3.8, "upper_mark_eV": -0.7}, "Fe 3d": {"electrons_per_atom": 6.8, "centre_eV": -2.2, "lower_mark_eV": -3.5, "upper_mark_eV": -0.7}}, "states_at_the_fermi_level_per_eV_per_atom": 1.25, "mean_states_per_eV_per_atom_in_ranges_from_the_fermi_level": {"−1.5 to 0 eV": 1.66, "−0.3 to 0 eV": 1.5, "0 to 0.3 eV": 1.03, "0 to 1.5 eV": 0.77}, "shares_at_the_fermi_level_percent": {"V 3d": 81, "Fe 3d": 3, "W 5d": 2, "the rest": 13}, "states_at_the_fermi_level_per_eV_per_atom_of_its_element": {"V 3d": 1.16, "W 5d": 0.46, "Fe 3d": 0.64}}, "ground_state": {"method": "r²SCAN", "program": "our DFT code", "energy_above_hull_meV_per_atom": 17, "magnetic_order": "ferrimagnetic"}, "notes_on_the_results": {"notes": ["Within 1.5 eV of the Fermi level the density of states, per eV and atom and averaged over about 0.1 eV, is highest (1.83) at −0.50 eV. It stays above half of that from −1.83 to +0.23 eV, which reaches beyond those 1.5 eV. Within 1.5 eV of the Fermi level it is lowest (0.61) at +0.60 eV."]}, "run_times": {"this_property": ["Our DFT code, r²SCAN single point with density of states (16 atoms, 245 k-points, 1,568-point k-mesh for the density of states, spin-polarised): 1.7 min on 16 vCPUs (AMD EPYC)."]}}